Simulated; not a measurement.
{"formula": "Co3InSnS2", "space_group": "R-3m", "property": "surface energy and band edges", "of": {"face": "(0 1 -1 5)", "termination": "half a plane of CoSn, with S at 0.24 Å beneath it as cut"}, "method": {"name": "r²SCAN on a slab", "program": "dft", "known_error": "In our r²SCAN tests on ten faces, ionisation energies were 0.8 eV too low on average and up to 1.7 (MgO and ZnO), and seven faces' affinities 0.4 eV off on average and up to 1.2; the surface energy is untested."}, "notes": ["The slab has no spin, so any moment that Co would take up at the face is left out.", "The band edges given are the crystal's own.", "The surface stress is rough: in our test on one face of a metal, it went from 0.8 to 1.9 N/m with the mesh and the thickness.", "The cut leaves half of one plane on each side, and a face that ends in a whole plane can have very different values.", "The cut breaks 10.8 Co–In (2.72 Å), 8.6 In–S (3.12 Å), 6.5 Sn–S (2.99 Å), 4.3 Co–Co (2.63 Å), 4.3 Co–Sn (2.63 Å) and 2.2 Co–S (2.15 Å) bonds per nm², for the two new faces together.", "The slab is bare and stoichiometric. A learned potential (PET-OMat) chose its cut and starting positions, from which r²SCAN relaxed it, with its middle held. A reconstruction may have been missed.", "The values leave out spin–orbit coupling.", "The remaining notes are on the crystal's structure and ground state.", "r²SCAN puts the magnetic metals Cr, Fe and Co too low in energy beside many of their compounds, so this crystal's energy above the hull may be too high."], "caution": "Some of these results are doubtful; see the notes after them.", "structure": {"cell": {"a": 5.252, "c": 13.528}, "sites": [["Co", "9d", 0.5, 0, 0.5], ["In", "3a", 0, 0, 0], ["Sn", "3b", 0, 0, 0.5], ["S", "6c", 0, 0, 0.279]], "relaxed_in": "r²SCAN", "starting_structure": "a calculated one from the Materials Project", "slab": {"atoms": 112, "thickness_A": 18.6, "surface_cell": {"a": 5.25, "b": 17.64, "gamma": 90.0}}}, "values": {"surface_energy_J_per_m2": 1.05, "ionisation_energy_eV": 4.74, "electron_affinity_eV": 4.49, "work_function_eV": 4.57, "gap_at_face_eV": 0.0, "tensile_surface_stress_averaged_over_directions_N_per_m": 0.9, "outer_atoms_move_out_from_slab_middle_A": {"Sn": -0.17, "Co": -0.25}}, "ground_state": {"method": "r²SCAN", "program": "dft", "energy_above_hull_meV_per_atom": 34, "magnetic_order": "none"}, "notes_on_the_results": {"notes": ["Relaxing moves S atoms by up to 1.3 Å, so the values are of a face that has rearranged, and may no longer end as it was cut.", "The face has states of its own at the Fermi level. Moments or a larger reconstruction could open a gap and lower the energy.", "A calculation of the band edges in HSE06 failed.", "Another cut of this face gives 1.05 J/m², as the mean of its two sides.", "The remaining notes are on the crystal's structure and ground state.", "In r²SCAN, a gap as narrow as this crystal's is often half the real one, or less."]}, "run_times": {"this_property": ["The learned potential PET-OMat, first guess at the structure, which DFT may not use (7 atoms): 10 s on 4 vCPUs (AMD EPYC).", "The learned potential PET-OMat, screening and relaxations of candidate slabs, 3 runs (at most 128 atoms): from 60 s (1 face) to 2.7 min (12 faces) on 16 vCPUs, summing to 5.1 min.", "r²SCAN single point, 18 runs: from 24 s (35 atoms, 16 k-points, cell with vacuum) to 6.3 min (112 atoms, 44 k-points, cell with vacuum) on 16 vCPUs (AMD EPYC), summing to 35 min.", "r²SCAN single point, 10 runs: from 8 s (7 atoms, 288 k-points) to 2.0 min (28 atoms, 121 k-points, cell with vacuum) on 4 vCPUs, summing to 8.3 min.", "r²SCAN single point (84 atoms, 24 k-points, cell with vacuum): 5 s on one H100 GPU.", "r²SCAN relaxation in a fixed cell, 2 runs (28 atoms, cell with vacuum, 4 steps): 36 s (25 k-points) and 5.3 min (49 k-points) on 4 vCPUs.", "r²SCAN relaxation in a fixed cell, 12 runs (cell with vacuum): from 42 s (28 atoms, 25 k-points, 5 steps) to 4.0 min (112 atoms, 21 k-points, 6 steps) on 16 vCPUs (AMD EPYC), summing to 19 min.", "HSE06 single point with band energies, 2 runs (7 atoms, 5×5×5 k-mesh): 18 s (bands at 5 k-points) and 32 s (bands at 3 k-points) on 16 vCPUs.", "HSE06 single point, 5 runs: from 13 s (7 atoms, 5×5×5 k-mesh) to 3.5 h (56 atoms, 8 k-points, cell with vacuum) on 16 vCPUs (AMD EPYC), summing to 5.8 h.", "r²SCAN single point with band energies, 2 runs (7 atoms, bands at 1 k-point): 6 s (6×6×6 k-mesh) and 8 s (5×5×5 k-mesh) on 4 vCPUs.", "r²SCAN single point with band energies, 3 runs (bands at 18 k-points, cell with vacuum): from 3.5 min (84 atoms, 24 k-points) to 6.6 min (112 atoms, 44 k-points) on 16 vCPUs (AMD EPYC), summing to 15 min.", "HSE06 single point, with its SCF unconverged (70 atoms, 8 k-points, cell with vacuum): 8.9 min on 32 vCPUs (AMD EPYC).", "HSE06 single point, unfinished (70 atoms, 8 k-points, cell with vacuum): 5.0 h on 32 vCPUs (AMD EPYC).", "Together these used 279 vCPU-hours and 5 s of an H100.", "These runs were for 5 cuts of its faces together."]}}